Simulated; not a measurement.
{"formula": "NaNdO2", "space_group": "I4_1/amd", "property": "orbital make-up of the electronic states", "method": {"name": "r²SCAN, with Löwdin's projections of the states", "program": "our DFT code", "known_error": "In our tests on 61 crystals, our DFT code and VASP agreed within 0.05 eV on a centre and 1 point on a share nine times in ten, but another choice of orbitals often changes a share by 10 to 60% of itself, and typically moves a centre by 0.1 eV, or by 0.3 for an early metal's d and 0.7 for a metal's p."}, "notes": ["Our DFT code projects the states on free atoms' orbitals, made orthogonal by Löwdin's method, and our own script averages over energy, so counts and shares are approximate.", "A shell's centre is the mean energy of the middle 80% of its filled states, over all its element's atoms, and its marks are the means around their 10% and 90% points. Its count includes its share of the bonds, so a formally empty shell has one too.", "What a shell has below the lowest energy that is counted, as in the 2s bands of N, O and F, is left out, so its count can be short.", "Energies are from the valence-band top, and states are counted down to −12 eV. A shell may have gaps between its marks, so its centre is a mean and needn't be a level. Weight in a distant band can pull a mark far out, and the centre too.", "The shares of the highest filled and the lowest empty state are means over any states that are degenerate with them. Those within 0.3 eV can differ, since a flatter band nearby can outweigh that state.", "The d shell of Nd is wide enough to take in part of the neighbours' states, so its weight in the filled states can be too high.", "The remaining notes are on the crystal's structure and ground state.", "Nd is calculated as trivalent, with its 4f electrons held in the core, so their moment and levels are left out. Its PAW file is pslibrary's, regenerated with an added f projector that was set by agreement with VASP.", "The gap in r²SCAN is usually too narrow, but the 4f levels that are left out, above all Pr's and Tb's, can really lie inside a wide gap, and make the real one narrower still."], "caution": "Some of these results are doubtful; see the notes after them.", "structure": {"origin_choice": 2, "cell": {"a": 4.748, "c": 10.958}, "sites": [["Na", "4a", 0, 0.75, 0.125], ["Nd", "4b", 0, 0.25, 0.375], ["O", "8e", 0, 0.25, 0.1552]], "relaxed_in": "r²SCAN", "starting_structure": "a calculated one from the Materials Project"}, "values": {"filled_shells": {"Nd 5d": {"electrons_per_atom": 1.3, "centre_eV": -1.79, "lower_mark_eV": -2.5, "upper_mark_eV": -1.0}, "O 2p": {"electrons_per_atom": 5.0, "centre_eV": -1.22, "lower_mark_eV": -2.2, "upper_mark_eV": -0.4}}, "shares_within_0.3_eV_of_the_valence_band_top_percent": {"O 2p": 95, "Nd 5d": 1, "the rest": 5}, "shares_within_0.3_eV_of_the_conduction_band_bottom_percent": {"O 2p": 3, "the rest": 97}, "shares_of_the_highest_filled_state_percent": {"O 2p": 96, "the rest": 4}, "shares_of_the_lowest_empty_state_percent": {"the rest": 99}}, "ground_state": {"method": "r²SCAN", "program": "our DFT code", "energy_above_hull_meV_per_atom": 0, "magnetic_order_without_4f_moments": "none"}, "notes_on_the_results": {"notes": ["The rest of the states lies in shells that aren't named, such as most elements' outer s, or in no orbital, as between the atoms. At the conduction-band bottom it is so large that the named shells are a poor description. Most metals' empty p shells aren't projected on, so their neighbours' counts and shares take in part of that weight.", "The remaining notes are on the crystal's structure and ground state.", "Learned potentials relaxed some other structures of this formula and put them higher, and DFT didn't calculate them, so one may still be lower."]}, "run_times": {"this_property": ["Our DFT code, r²SCAN single point with density of states (8 atoms, 6×6×6 k-mesh, 13×13×13 k-mesh for the density of states): 10 s on 16 vCPUs (AMD EPYC)."]}}